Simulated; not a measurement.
{"formula": "MoPt12Al3", "space_group": "P4/mmm", "property": "orbital make-up of the electronic states", "method": {"name": "r²SCAN, with Löwdin's projections of the states", "program": "our DFT code", "known_error": "In our tests on 61 crystals, our DFT code and VASP agreed within 0.05 eV on a centre and 1 point on a share nine times in ten, but another choice of orbitals often changes a share by 10 to 60% of itself, and typically moves a centre by 0.1 eV, or by 0.3 for an early metal's d and 0.7 for a metal's p."}, "notes": ["Our DFT code projects the states on free atoms' orbitals, made orthogonal by Löwdin's method, and our own script averages over energy, so counts and shares are approximate.", "A shell's centre is the mean energy of the middle 80% of its filled states, over all its element's atoms, and its marks are the means around their 10% and 90% points. Its count includes its share of the bonds, so a formally empty shell has one too.", "Energies are from the Fermi level, and states are counted down to −12 eV, or −17 for Mo 4d and Al 3p. A shell may have gaps between its marks, so its centre is a mean and needn't be a level. Weight in a distant band can pull a mark far out, and the centre too.", "Densities of states are of both spins, and are converged to about 5%, except beside narrow peaks and in dips. Those at the Fermi level are averaged over about 0.1 eV, so beside a steep edge they take in its tail.", "The rest of the states lies in shells that aren't named, such as most elements' outer s, or in no orbital, as between the atoms. Most metals' empty p shells aren't projected on, so their neighbours' counts and shares take in part of that weight.", "These states are calculated without spin–orbit coupling, which would split Pt 5d.", "The remaining notes are on the crystal's structure and ground state.", "r²SCAN can give a metal moments that are too large, or that the real one lacks, and can choose the wrong order."], "caution": "The crystal's structure or ground state is in some doubt; see the notes after the results.", "structure": {"cell": {"a": 3.906, "c": 15.617}, "sites": [["Mo", "1a", 0, 0, 0], ["Pt", "1c", 0.5, 0.5, 0], ["Pt", "1d", 0.5, 0.5, 0.5], ["Pt", "2h", 0.5, 0.5, 0.2499], ["Pt", "4i", 0, 0.5, 0.1244], ["Pt", "4i", 0, 0.5, 0.3759], ["Al", "1b", 0, 0, 0.5], ["Al", "2g", 0, 0, 0.2587]], "relaxed_in": "r²SCAN", "starting_structure": "a calculated one from the Alexandria database"}, "values": {"filled_shells": {"Mo 4d": {"electrons_per_atom": 5.0, "centre_eV": -3.64, "lower_mark_eV": -6.8, "upper_mark_eV": -0.6}, "Pt 5d": {"electrons_per_atom": 8.9, "centre_eV": -3.8, "lower_mark_eV": -6.4, "upper_mark_eV": -1.2}, "Al 3p": {"electrons_per_atom": 2.1, "centre_eV": -5.11, "lower_mark_eV": -8.2, "upper_mark_eV": -1.7}}, "states_at_the_fermi_level_per_eV_per_atom": 0.52, "mean_states_per_eV_per_atom_in_ranges_from_the_fermi_level": {"−1.5 to 0 eV": 0.71, "−0.3 to 0 eV": 0.6, "0 to 0.3 eV": 0.44, "0 to 1.5 eV": 0.5}, "shares_at_the_fermi_level_percent": {"Pt 5d": 81, "Mo 4d": 12, "Al 3p": 3, "the rest": 4}, "states_at_the_fermi_level_per_eV_per_atom_of_its_element": {"Mo 4d": 1.01, "Pt 5d": 0.56, "Al 3p": 0.072}}, "ground_state": {"method": "r²SCAN", "program": "our DFT code", "energy_above_hull_meV_per_atom": 20, "magnetic_order": "ferromagnetic", "kind_of_order_is_decided_in_this_method": false}, "notes_on_the_results": {"notes": ["Within 1.5 eV of the Fermi level the density of states, per eV and atom and averaged over about 0.1 eV, is highest (1.07) at −1.40 eV. Within 1.5 eV of the Fermi level it is lowest (0.33) at +1.45 eV.", "The remaining notes are on the crystal's structure and ground state.", "The magnetic order is undecided, since the lowest states are too close to rank with confidence."]}, "run_times": {"this_property": ["Our DFT code, r²SCAN single point with density of states (16 atoms, 243 k-points, 1,445-point k-mesh for the density of states, spin-polarised): 84 s on 16 vCPUs (Intel Xeon)."]}}